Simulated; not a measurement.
{"formula": "Cs3TiBr6", "space_group": "C2/c", "property": "electric field gradients and quadrupole couplings", "method": {"name": "r²SCAN+U+rVV10 (U = 1.4 eV on Ti)", "program": "dft", "known_error": "In our tests on 74 crystals, none a known magnet or with a U, 83 quadrupole couplings lay typically 10% from the measured ones, but small ones can be far off, and in four salts with nearly degenerate d orbitals Fe's Mössbauer splittings were mostly 1.6 to 3 times too large."}, "notes": ["The gradients are for atoms at rest. Vzz is the tensor's principal value of largest size. A coupling is the size of eQVzz/h, for the isotope's tabulated quadrupole moment Q (Stone, IAEA, INDC(NDS)-0833, 2021). A site's number counts its element's sites in the structure's order.", "The gradients are those of the magnetic state, whose order, uneven filling of the orbitals or slight distortion can give a site a gradient or an asymmetry that the structure's symmetry forbids. Where it makes a site's atoms differ, the largest is given. An NQR line leaves out the hyperfine field of that order, which would split it.", "The remaining notes are on the crystal's structure and ground state.", "The crystal's structure is within 0.1 Å of space group R-3c.", "In our tests on five chlorides and bromides, the gap in r²SCAN with a U was up to 1.5 eV too narrow.", "r²SCAN+U+rVV10 can choose the wrong magnetic order, or give one to a crystal that really has none.", "A U can give moments to a compound with one d electron that really has none, as it does the metal SrVO₃, and VO₂, whose ions really pair.", "With a U, an order of the d orbitals can distort a crystal far more than it really does."], "caution": "The crystal's structure or ground state is in some doubt; see the notes after the results.", "structure": {"cell": {"a": 13.192, "b": 13.16, "c": 9.356, "beta": 90.21}, "sites": [["Cs", "4e", 0, 0.1085, 0.25], ["Cs", "8f", 0.1802, 0.4288, 0.3909], ["Ti", "4c", 0.25, 0.25, 0], ["Br", "8f", 0.079, 0.3412, 0.0564], ["Br", "8f", 0.1461, 0.0912, 0.9205], ["Br", "8f", 0.239, 0.3196, 0.7365]], "relaxed_in": "r²SCAN+U+rVV10 (U = 1.4 eV on Ti)", "starting_structure": "a calculated one from the Alexandria database"}, "values": {"sites": {"Cs1": {"Vzz_1e21_V_per_m2": -5.13, "asymmetry": 0.41, "isotope": "133Cs", "quadrupole_coupling_size_MHz": 0.425, "highest_NQR_line_MHz": 0.09}, "Cs2": {"Vzz_1e21_V_per_m2": -4.94, "asymmetry": 0.51, "isotope": "133Cs", "quadrupole_coupling_size_MHz": 0.41, "highest_NQR_line_MHz": 0.085}, "Ti": {"Vzz_1e21_V_per_m2": 8.59, "asymmetry": 0.06, "isotope": "49Ti", "quadrupole_coupling_size_MHz": 51.3, "highest_NQR_line_MHz": 11.0}, "Br1": {"Vzz_1e21_V_per_m2": 17.4, "asymmetry": 0.26, "Vzz_axis": "towards a neighbouring Ti", "isotope": "79Br", "quadrupole_coupling_size_MHz": 130, "highest_NQR_line_MHz": 65.6}, "Br2": {"Vzz_1e21_V_per_m2": 17.3, "asymmetry": 0.21, "Vzz_axis": "towards a neighbouring Ti", "isotope": "79Br", "quadrupole_coupling_size_MHz": 129, "highest_NQR_line_MHz": 64.9}, "Br3": {"Vzz_1e21_V_per_m2": 16.8, "asymmetry": 0.08, "Vzz_axis": "towards a neighbouring Ti", "isotope": "79Br", "quadrupole_coupling_size_MHz": 126, "highest_NQR_line_MHz": 62.9}}}, "ground_state": {"method": "r²SCAN+U+rVV10", "program": "dft", "energy_above_hull_meV_per_atom": 31, "magnetic_order": "ferromagnetic", "kind_of_order_is_decided_in_this_method": false}, "notes_on_the_results": {"notes": ["By Löwdin's projections, Br1's p orbital along the axis of Vzz holds 1.72 electrons, and the two across it 1.85 each on average; Br2's p orbital along the axis of Vzz holds 1.72 electrons, and the two across it 1.85 each on average; Br3's p orbital along the axis of Vzz holds 1.73 electrons, and the two across it 1.85 each on average. These counts move charge from anions to cations, so they compare only between sites with like neighbours, and to about 0.03 electron. In our tests an imbalance of under 0.2 electron followed the gradient poorly.", "The remaining notes are on the crystal's structure and ground state.", "The crystal's relaxation began in space group R-3c with 20 atoms in the primitive cell, and didn't keep that symmetry.", "The magnetic order is undecided, since the lowest states are too close to rank with confidence. The spins lie 8.1 Å or more apart and hardly couple, so they would be paramagnetic at all but the lowest temperatures.", "The electrons with a U may settle in several states, and this is the lowest that a search found in this cell."]}, "run_times": {"this_property": ["r²SCAN+U+rVV10 single point with electric field gradients (20 atoms, 48 k-points, spin-polarised): 28 s on 16 vCPUs (AMD EPYC).", "r²SCAN+U+rVV10 single point (20 atoms, 48 k-points, spin-polarised): 51 s on 16 vCPUs (Intel Xeon).", "Together these used 21 vCPU-minutes."]}}